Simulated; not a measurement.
{"formula": "NaYSn2Cl8", "space_group": "P2/m", "property": "relaxed structure and formation energy", "method": {"name": "r²SCAN+rVV10", "program": "dft"}, "notes": ["A learned potential took the relaxation's first steps, and DFT finished it. No distortion of lower symmetry was looked for, except any that an order of spins or orbitals brings, so the crystal may be unstable against one.", "The values with spin–orbit coupling rest on a further run, with no atom moved. All the others leave it out.", "The hull is built from a list of measured and predicted phases of these elements, in the same method. Most of those were relaxed by a learned potential and then loosely by DFT, which in a few left the potential's cell as it was.", "In our tests the cohesive energies of 22 transition metals missed by 0.4 eV per atom on average, and a compound carries its elements' errors in proportion.", "A label such as Cl1 counts that element's sites, in the structure's order.", "Our list of phases has no other structure of this formula, so none was compared.", "The gap of a halide in r²SCAN+rVV10 is typically 25 to 35% too narrow, by our tests."], "values": {"formation_energy_eV_per_atom": -1.825, "energy_above_hull_meV_per_atom": 47, "cohesive_energy_eV_per_atom": 3.73, "band_gap_eV": 3.35, "gap_is_direct": false, "least_direct_gap_eV": 3.38, "density_g_per_cm3": 3.06, "volume_Å3_per_atom": 28.59, "magnetic_order": "none", "formation_energy_with_spin_orbit_eV_per_atom": -1.82, "band_gap_with_spin_orbit_eV": 3.26, "least_direct_gap_with_spin_orbit_eV": 3.26, "dimensions_of_bonding": 3, "is_polar": false, "nearest_neighbours_Å": {"Y–Cl": 2.62, "Sn–Cl": 2.71, "Na–Cl": 2.78}, "neighbours": {"Na": "6 Cl (4 at 2.78 and 2 at 2.87 Å) [NaCl₆ octahedron, angles 80 to 100°]", "Y": "6 Cl (2 at 2.62 and 4 at 2.65 Å) [YCl₆ octahedron, angles 84 to 96°]", "Sn": "6 Cl (2 at 2.71, 2 at 2.85 and 2 at 2.97 Å) [SnCl₆ octahedron, angles 84 to 93°]", "Cl1": "2 Sn at 2.71 Å and 1 Na at 2.87 Å", "Cl2": "1 Y at 2.62 Å and 2 Sn at 2.97 Å", "Cl3": "1 Y at 2.65 Å, 1 Na at 2.78 Å and 1 Sn at 2.85 Å"}, "lowest_mixture_of_other_formulas": [{"formula": "NaSn2Cl5", "space_group": "Pnnm", "share_of_atoms": 0.667, "formation_energy_eV_per_atom": -1.456, "structure_is_from": "the Materials Project"}, {"formula": "YCl3", "space_group": "Cmcm", "share_of_atoms": 0.333, "formation_energy_eV_per_atom": -2.705, "structure_is_from": "our own calculations"}], "energy_above_that_mixture_meV_per_atom": 47}, "structure": {"cell": {"a": 6.317, "b": 8.195, "c": 6.629, "beta": 91.07}, "sites": [["Na", "1a", 0, 0, 0], ["Y", "1b", 0, 0.5, 0], ["Sn", "2l", 0.5, 0.2451, 0.5], ["Cl", "2m", 0.2627, 0, 0.6515], ["Cl", "2n", 0.2212, 0.5, 0.6692], ["Cl", "4o", 0.2402, 0.2599, 0.1446]], "relaxed_in": "r²SCAN+rVV10", "before_relaxation": {"source": "a calculated one from the Alexandria database", "space_group": "P2/m", "cell": {"a": 6.493, "b": 8.412, "c": 6.746, "beta": 91.23}, "sites": [["Na", "1a", 0, 0, 0], ["Y", "1b", 0, 0.5, 0], ["Sn", "2l", 0.5, 0.2449, 0.5], ["Cl", "2m", 0.2818, 0, 0.6619], ["Cl", "2n", 0.2417, 0.5, 0.6868], ["Cl", "4o", 0.2226, 0.2637, 0.1599]]}}, "notes_on_the_results": {"notes": ["Through its 6 Cl, Na shares edges with 2 Y, and corners with 8 Sn. Through its 6 Cl, Y shares edges with 2 Na, and corners with 8 Sn. Through its 6 Cl, Sn shares edges with 2 Sn, and corners with 4 Na and 4 Y.", "The formation energy is relative to bcc Na, hcp Y (ferromagnetic in r²SCAN+rVV10, unlike the real metal; the moments lower that metal by about 40 meV per Y atom), grey Sn and Cl₂ molecules.", "The YCl₃ in the mixture lies 29 meV per atom below a measured form, which is in space group C2/m (COD 1528118).", "No moments survive from a start with parallel spins.", "The band gap is indirect, from the zone-boundary point k = (0.5, 0, 0) to the zone-boundary point k = (0, 0, 0.5). The least direct gap lies at the zone-boundary point k = (0.5, 0, 0). Here k is in the reciprocal axes of the conventional cell."], "on_the_method": {"known_error": "On compounds with a large volume per atom in our tests, it missed measured formation enthalpies by 0.06 eV per atom and volumes by 1.7% on average. Its competing phases and elements may have used any of our builds. Put on one zero, their energies agreed within 0.13 meV per atom in nine of ten, but about one magnetic run in fifty ended in another state."}}, "run_times": {"relaxation_and_ground_state": ["The learned potential PET-MAD, first guess at the structure, which DFT may not use (12 atoms): 11 s on 4 vCPUs (AMD EPYC).", "r²SCAN+rVV10 single point, 2 runs (12 atoms): 9 s (24 k-points) and 22 s (36 k-points, spin-polarised) on 4 vCPUs (Intel Xeon).", "r²SCAN+rVV10 single point (12 atoms, 108 k-points): 6 s on 16 vCPUs (Intel Xeon).", "r²SCAN+rVV10 relaxation (12 atoms, 36 k-points, 8 steps): 15 s on 16 vCPUs (Intel Xeon).", "r²SCAN+rVV10 single point with band energies, 2 runs (12 atoms, 36 k-points): 4 s (bands at 32 k-points) and 6 s (bands at 90 k-points) on 16 vCPUs (AMD EPYC).", "r²SCAN+rVV10 single point with band energies (12 atoms, 36 k-points, bands at 10 k-points): 23 s on 4 vCPUs (Intel Xeon).", "r²SCAN+rVV10+SOC single point with band energies (12 atoms, 24 k-points, bands at 11 k-points): 5 s on 16 vCPUs (AMD EPYC).", "Together these used 14 vCPU-minutes."]}}